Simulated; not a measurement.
{"formula": "CuRu2O6", "space_group": "P4_2/mnm", "property": "Mössbauer parameters", "of": {"nucleus": "99Ru"}, "method": {"name": "r²SCAN", "program": "dft", "known_error": "In our tests its isomer shifts missed 11 measured ones by 0.06 mm/s on average, of a range of 1.9."}, "notes": ["The parameters are for atoms at rest. Velocities are for the γ ray of 89.4 keV. They are calculated without the U, on the structure and in the magnetic order that r²SCAN+U gave. The coupling is eQVzz, for the excited level's tabulated quadrupole moment Q of +231 mb (Stone, IAEA, INDC(NDS)-0833, 2021).", "The hyperfine field rests on the calculated magnetic order, leaves out its orbital and dipolar parts, which can be as large, and isn't given as a value. In our tests on two oxides, with parallel spins, it was 0.9 and 2.9 times the measured one.", "The isomer shift is against Ru metal, from the density at the nucleus by a straight line that is fitted to the measured shifts of 11 sites. Four of those are complex ions, which we calculated in salts of our own choice. We haven't compared this nucleus's calculated couplings with measured ones.", "The gradients are those of the magnetic state, whose order, uneven filling of the orbitals or slight distortion can give a site a gradient or an asymmetry that the structure's symmetry forbids.", "The gradient at Ru depends on how its open d shell is filled, which spin–orbit coupling, left out here, can change. In our tests on four salts of Fe with nearly degenerate d orbitals, the splittings were mostly 1.6 to 3 times too large.", "A range runs over a site's atoms, which the magnetic state makes differ.", "The remaining notes are on the crystal's structure and ground state.", "r²SCAN+U can choose the wrong magnetic order, or give one to a crystal that really has none."], "caution": "The crystal's structure or ground state is in some doubt; see the notes after the results.", "structure": {"cell": {"a": 4.506, "c": 9.156}, "sites": [["Cu", "2a", 0, 0, 0], ["Ru", "4e", 0, 0, 0.3323], ["O", "4f", 0.3067, 0.3067, 0], ["O", "8j", 0.2959, 0.2959, 0.3234]], "relaxed_in": "r²SCAN+U (U = 3 eV on Cu)", "starting_structure": "a guess, made by putting other elements into another crystal's structure, and relaxing or resizing it with learned potentials"}, "values": {"sites": {"Ru": {"isomer_shift_mm_per_s": {"from": -0.01, "to": 0.03}, "quadrupole_coupling_mm_per_s": {"from": -0.32, "to": 0.46}, "Vzz_1e21_V_per_m2": {"from": -4.09, "to": 5.99}, "asymmetry": {"from": 0.44, "to": 0.78}, "contact_hyperfine_field_T": null}}}, "ground_state": {"method": "r²SCAN+U", "program": "dft", "energy_above_hull_meV_per_atom": 1, "magnetic_order": "ferrimagnetic"}, "notes_on_the_results": {"notes": ["At Ru the calculation gives a contact hyperfine field of −20.6 to +23.9 T, counted as positive along the crystal's net spin moment.", "By Löwdin's projections, Ru's d orbitals hold 6.11 electrons, and dxy + dx²−y² − (dxz + dyz)/2 − dz² is +0.32, with z along the axis of Vzz. These counts move charge from anions to cations, so they compare only between sites with like neighbours, and to about 0.03 electron. A positive imbalance makes Vzz more positive, but uneven p orbitals, which aren't counted, often outweigh it.", "The remaining notes are on the crystal's structure and ground state.", "In its magnetic order, a distortion strains the crystal by up to 0.3% and shifts atoms by up to 0.03 Å, which is averaged out in the structure that is given.", "The electrons with a U may settle in several states, and this is the lowest that a search found in this cell.", "The crystal comes out as a metal with its U, which suits insulators: a U favours moments, and an order of charges or orbitals that would open a gap can be missed.", "The ground state leaves out spin–orbit coupling, which is strong on Ru, and can change or remove the moments, and with them the order and any gap."]}, "run_times": {"this_property": ["r²SCAN single point (18 atoms, 48 k-points, spin-polarised): 43 s on 4 vCPUs (AMD EPYC).", "r²SCAN single point, 2 runs (18 atoms, 486 k-points, spin-polarised): 71 to 78 s each on 16 vCPUs (AMD EPYC).", "r²SCAN single point with electric field gradients, 2 runs (18 atoms, spin-polarised): 65 s (486 k-points) and 1.7 min (980 k-points) on 16 vCPUs (AMD EPYC).", "Together these used 88 vCPU-minutes."]}}